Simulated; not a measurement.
{"formula": "WCoP", "space_group": "P-62m", "property": "Bader charges", "method": {"name": "r²SCAN, with Bader's analysis of the density", "program": "our DFT code", "known_error": "In our tests on over 100 crystals, our DFT code's and VASP's mean charges of an element differed by 0.01 e in the median, and by about 0.3 e at most, in perchlorates, where our DFT code's match a calculation with all the electrons."}, "notes": ["Sites are numbered by element in the order of the structure's list, and are given only where an element's atoms differ by 0.05 e or more.", "A Bader charge is not an oxidation state: in a salt it's usually smaller, and in an alloy it also counts how the atoms share the space.", "Our own script averages the atoms' charges, and gives any maximum of the density on a bond between two like atoms of a non-metal or metalloid to those atoms.", "Electrons between the atoms, as in an electride, count as an atom's unless the density has a maximum there.", "The values leave out spin–orbit coupling.", "The remaining notes are on the crystal's structure and ground state.", "r²SCAN puts the magnetic metals Cr, Fe and Co too low in energy beside many of their compounds, so one that has been made can seem unstable, most of all where that element is among its competing phases."], "values": {"mean_charges_e": {"W": 0.89, "Co": -0.03, "P": -0.86}, "charges_of_unlike_sites_e": {"P1": -0.77, "P2": -0.91}, "mean_basin_volumes_Å3": {"W": 13.3, "Co": 9.9, "P": 12.8}}, "structure": {"cell": {"a": 5.749, "c": 3.773}, "sites": [["W", "3f", 0.4094, 0, 0], ["Co", "3g", 0.7407, 0, 0.5], ["P", "1a", 0, 0, 0], ["P", "2d", "1/3", "2/3", 0.5]], "relaxed_in": "r²SCAN", "starting_structure": "a calculated one from the Open Quantum Materials Database"}, "ground_state": {"method": "r²SCAN", "program": "our DFT code", "energy_above_hull_meV_per_atom": 9, "magnetic_order": "none"}, "run_times": {"this_property": ["Our DFT code, r²SCAN single point with Bader charges (9 atoms, 1,053 k-points): 56 s on 4 vCPUs (AMD EPYC)."]}}